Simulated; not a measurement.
{"property": "capture of carriers at a defect's level", "host": "germanium", "formula": "Ge", "space_group": "Fd-3m", "defect": "Ga on a site of Ge next to In on a site of Ge", "symbol": "Ga_Ge–In_Ge", "level": "(0/-1)", "series": ["Capture at the levels of Ga_Ge–In_Ge in germanium", "Capture at the (0/-1) level of Ga_Ge in germanium, alone and with a neighbouring defect", "Capture at the (0/-1) level of In_Ge in germanium, alone and with a neighbouring defect"], "method": "Every value is calculated by DFT, and not measured, in our plane-wave PAW DFT code. Each is under its method's name: the screened hybrid HSE06; DD-r²SCAN, which is r²SCAN with a share of 1/ε∞ = 0.065 of unscreened exact exchange; the middle-range hybrid HISS; or plain r²SCAN, whose gap is too narrow. The cell has 216 sites, on the measured lattice (at 298 K, doi:10.1107/S0021889875010965), with a shifted 2×2×2 k-mesh and smooth cutoffs centred on 360 eV (HSE06 and HISS) and 390 eV (DD-r²SCAN and r²SCAN). The defect's runs and the band edges take large frozen cores for Ge. Each charge's start came from a search of many sites, shapes and spins in r²SCAN and HSE06, on an earlier build. HSE06 relaxed those starts. To find two states that a downhill path joins, one charge's structure is then given the other charge and relaxed. Each method relaxed both states at those spins, and followed each along the line through the minima, with closed shells kept unpolarised. Lower electronic states were searched for at both minima's structures, and not at the other points. The points take a looser SCF tolerance than the default, which moved a test's energy by under 0.2 meV. Where the carrier leaves its orbital on the defect, the difference of the two curves is extended as a straight line. Levels have Kumagai and Oba's correction (Phys. Rev. B 89, 195205), and count from that method's own band edges. Cross-sections follow Alkauskas, Yan and Van de Walle (Phys. Rev. B 90, 075202), on each method's anharmonic curves. All take HSE06's electron–phonon coupling with the bands within 26 meV of the edge, uncorrected for the cell's charge, and a point charge's Sommerfeld factor at HSE06's harmonic mean mass. That analysis is by our own code. There is no spin–orbit coupling, dispersion term, vibrational entropy or narrowing of the gap by vibrations.", "lab_check": {"result": "This kind missed most of the marks that were set before it was compared with measurements. Only its levels passed. The figures are HSE06's, mostly for Si, Ge and GaN, and no gate oxide or silicon nitride was checked.", "levels": "Passed in HSE06 and DD-r²SCAN, and missed in the other two. 55 of 57 were found, and missed by 0.13 eV on average (10% of the gap), and by up to 0.67. DD-r²SCAN's missed by 0.13, HISS's by 0.18 and r²SCAN's by 0.28. Differences within a host missed by 0.14 eV, which is 90% of their mean size, though those over 0.2 eV had the right sign in 93% of pairs. The only three in oxides (Ga₂O₃ and ZnO) were all about 0.4 eV too shallow (34 to 71% of their depth). HSE06's gaps of GaN and AlN are 8% too narrow, and the other hybrids' 5 to 16% too wide. Oxides' gaps may be further off.", "relaxation_energies": "Missed. 20 were too large by 0.17 eV on average (53% of the measured mean), as an offset and not a factor, and the other hybrids' were larger still. In GaN about 0.07 eV of that comes from how the measured ones are defined. Changes within a host were good to 28%, and those over 0.1 eV had the right sign in 96% of pairs. Ten phonon energies were 37% too low, largely as they leave out the ions beyond the cell.", "light": "Missed. All 16 energies were too low, by 0.45 eV on average (17%; DD-r²SCAN's missed by 12% and HISS's by 11%) and by up to 1.3 in ZnO, though changes over 0.2 eV within a host all had the right sign. Ten widths in GaN were within 11% on average, but their order was unreliable.", "cross_sections": "Missed badly. 30 of 44 got a value. The 16 that release under three times their relaxation energy were off by a median factor of 10, and by up to 10⁵. The other 14 were off by a median factor of about 6,000, and by up to 10¹⁰ or more, nearly all too low, as were all 7 at attractive centres.", "barriers": "Missed. The cross-sections' own had a value for only 11, which missed by 0.02 eV on average, or as much as their size. Of the 16 classical barriers on the curves, 8 were under 0.1 eV, and the rest were 0.12 to 2.3 eV. So a high barrier or a small cross-section here doesn't show that the real capture is slow."}, "known_error": "A random sample, of 69 levels of 25 defects, was repeated in HSE06 in a cell about twice as large, at one k-point. In gaps over 2 eV the levels moved by 0.3% of the gap on average, the relaxation energies by 1.5% of their mean and the barriers by 5% of theirs. In narrower gaps those were 1.3%, 7% and 27%, the last mostly in a few cases. Cross-sections typically moved under twofold, but at worst by over 10⁵ (in Ge). By the later, fuller set of those repeats, about one in nine distances between the minima, and one in seven Huang–Rhys factors, moved by 10% or more. Searching 26 crossings in all coordinates changed their barriers by about 20% of their mean, and lowered 5 by over 0.1 eV. In a small cell, VASP's HSE06 repeated 172 sums of the two relaxation energies to 0.3% of their mean in the wider gaps, and to 0.5% in the narrower. In one more it ended in another electronic state, and was 55% higher. A barrier that rests on an extended curve is rough. Searching 61 defects again, with three times the random moves, found a lower state at 7 of their 183 stable charges (4%).", "definitions": "Q is the mass-weighted distance along the straight line from the higher charge's minimum (x = 0) to the lower's (x = 1). A charge's relaxation energy is its energy at the other's structure above its own minimum. Its phonon energy is from the cell's curvature along Q about that minimum, and its Huang–Rhys factor counts the phonons in its relaxation. A barrier on the curves is the least classical energy at which the two states meet, with the carrier at its band's edge. Tunnelling or a crossing off the line can make a real activation energy far lower, and a repulsive centre's field adds to it. Marcus's is (released − λ)²/4λ, for the mean relaxation energy λ, where the two are within twofold. A capture is inverted if it releases more than the final charge's relaxation energy. Light's energies are vertical ones, between the level and that band's edge. They're given where they lie in the gap and both charges keep the carrier on the defect, and don't show that it glows. A width is at half height, for a Gaussian. It takes one vibration along the line for all those in the cell, and so is narrower than they would give wherever soft and stiff ones both take part. A cross-section is for direct capture by many phonons alone, into one final structure, and is the coefficient over √(3kT/m), with the density-of-states mass. It leaves out capture through excited or hydrogen-like states, other vibrations, Auger capture and light, so a real one can be far larger. The carrier is taken to be in its band, though many oxides trap holes by themselves. A host's atom between the sites, with an empty site beside it, has sometimes just swung aside by about 1 Å, with its bonds whole. A small v is a vacancy.", "band_gap_eV": {"HSE06": 0.79, "DD-r²SCAN": 0.7, "HISS": 1.06, "r²SCAN": 0.45}, "level_above_valence_band_eV": {"HSE06": 0.15, "DD-r²SCAN": 0.09, "HISS": 0.24}, "distance_between_the_minima_u½Å": {"HSE06": 2.18, "DD-r²SCAN": 1.63, "HISS": 2.64}, "longest_move_of_an_atom_Å": {"HSE06": 0.12, "DD-r²SCAN": 0.09, "HISS": 0.17}, "states": [{"charge": 0, "net_spin_μB": 0, "structure_in_HSE06": "One In lies on a 4-fold site of Ge, with 3 Ge at 2.55 Å and 1 Ga at 2.90 Å. One Ga lies 0.33 Å from a 4-fold site of Ge, with 3 Ge at 2.41 Å and 1 In at 2.90 Å. Those two atoms are 2.90 Å apart.", "relaxation_is_a_rough_one_from_an_extended_curve_in": "HSE06 and DD-r²SCAN", "relaxation_energy_eV": {"HSE06": 0.11, "DD-r²SCAN": 0.08, "HISS": 0.15}, "phonon_energy_meV": {"HSE06": 13, "DD-r²SCAN": 14, "HISS": 13}, "Huang_Rhys_factor": {"HSE06": 8.0, "DD-r²SCAN": 5.7, "HISS": 12.0}}, {"charge": -1, "net_spin_μB": 1, "structure_in_HSE06": "One In lies on a 4-fold site of Ge, with 3 Ge at 2.56 Å and 1 Ga at 2.67 Å. One Ga lies on a 4-fold site of Ge, with 3 Ge at 2.41 Å and 1 In at 2.67 Å. Those two atoms are 2.67 Å apart.", "relaxation_energy_eV": {"HSE06": 0.16, "DD-r²SCAN": 0.1, "HISS": 0.25}, "phonon_energy_meV": {"HSE06": 19, "DD-r²SCAN": 17, "HISS": 19}, "Huang_Rhys_factor": {"HSE06": 8.5, "DD-r²SCAN": 5.5, "HISS": 13.0}}], "electron_capture": {"reaction": "Ga_Ge–In_Ge(0) + e⁻ → Ga_Ge–In_Ge(-1)", "centre": "neutral", "energy_released_eV": {"HSE06": 0.64, "DD-r²SCAN": 0.62, "HISS": 0.82}, "barrier_rests_on_an_extended_curve_in": "HSE06, DD-r²SCAN and HISS", "barrier_on_the_curves_eV": {"HSE06": 0.25, "DD-r²SCAN": 0.37, "HISS": 0.27}, "Marcus's_barrier_eV": {"HSE06": 0.48, "DD-r²SCAN": 0.81, "HISS": 0.47}, "emitted_light_eV": {"HSE06": 0.48, "DD-r²SCAN": 0.52, "HISS": 0.57}, "its_width_at_0_K_eV": {"HSE06": 0.13, "DD-r²SCAN": 0.1, "HISS": 0.16}, "absorbed_light_that_frees_the_carrier_eV": {"HISS": 0.97}, "doubts_on_the_cross_section": "In HSE06 the capture releases over three times its relaxation energy, where one vibration gives far too little, and other routes usually take over.", "direct_multiphonon_cross_section_at_300_K_cm²": {"HSE06": 1.4e-18, "DD-r²SCAN": 3.7e-20, "HISS": 5.2e-19}, "its_range_among_the_hybrids_in_decades": 1.6, "in_HSE06": {"coupling_eV_per_u½Å": 0.011, "coupling_taken_at": "Ga_Ge–In_Ge(0)", "Sommerfeld_factor_at_300_K": 1.0, "coefficient_at_300_K_cm³_per_s": 3.5e-11, "cross_section_cm²": {"150 K": 6.3e-21, "450 K": 1.4e-17}, "its_activation_energy_near_300_K_eV": 0.17}}, "hole_capture": {"reaction": "Ga_Ge–In_Ge(-1) + h⁺ → Ga_Ge–In_Ge(0)", "centre": "attractive", "energy_released_eV": {"HSE06": 0.15, "DD-r²SCAN": 0.09, "HISS": 0.24}, "barrier_rests_on_an_extended_curve_in": "HSE06, DD-r²SCAN and HISS", "barrier_on_the_curves_eV": {"HSE06": 0.01, "DD-r²SCAN": 0.0, "HISS": 0.03}, "Marcus's_barrier_eV": {"HSE06": 0.0, "DD-r²SCAN": 0.0, "HISS": 0.0}, "emitted_light_eV": {"HISS": 0.09}, "absorbed_light_that_frees_the_carrier_eV": {"HSE06": 0.31, "DD-r²SCAN": 0.18, "HISS": 0.49}, "doubts_on_the_cross_section": "A value over 1.1e-13 cm² passes what s-wave scattering allows at 300 K, so it only shows that the capture is very fast.", "direct_multiphonon_cross_section_at_300_K_cm²": {"HSE06": 2.6e-13, "DD-r²SCAN": 1.5e-13, "HISS": 2.3e-13}, "its_range_among_the_hybrids_in_decades": 0.2, "in_HSE06": {"coupling_eV_per_u½Å": 0.033, "coupling_taken_at": "Ga_Ge–In_Ge(0)", "Sommerfeld_factor_at_300_K": 3.2, "coefficient_at_300_K_cm³_per_s": 4.8e-06, "cross_section_cm²": {"150 K": 4.9e-13, "450 K": 1.6e-13}, "its_activation_energy_near_300_K_eV": -0.03}}, "agreement_between_methods": {"the_level_lies": {"in the gap's lower half": "HSE06, DD-r²SCAN and HISS"}, "the_lower_barrier_on_the_curves_is": {"the hole's": "HSE06, DD-r²SCAN and HISS"}, "the_electron's_capture_is": {"inverted": "HSE06, DD-r²SCAN and HISS"}, "the_hole's_capture_is": {"inverted": "HSE06, DD-r²SCAN and HISS"}, "range_of_λ_among_the_hybrids_as_percent_of_its_mean": 82}, "atoms_in_HSE06": {"orbital_that_takes_the_carrier": "By Löwdin's projections at x = 0.5 and one k-point, which can make like atoms differ, it has 22% on Ga1 (mostly p) and 21% on In1 (mostly p), and 14% on the half of the atoms that is furthest from the defect.", "bonds_and_near_distances_that_change_most_Å_from_0_to_-1": ["In1–Ga1 2.905 → 2.670", "Ge7–Ge3 2.480 → 2.453", "Ge2–Ge8 2.480 → 2.453", "Ge9–Ge1 2.480 → 2.453", "Ge11–Ge6 2.467 → 2.445", "Ge5–Ge10 2.467 → 2.445"], "columns": "atom | place at x = 0, in Å from the defect's middle | move to x = 1, in Å | moments at x = 0 and 1, in μB", "nearest_atoms": ["In1 | -0.84 0.84 -0.84 | 0.07 -0.07 0.07 | 0.00 0.20", "Ga1 | 0.84 -0.84 0.84 | -0.07 0.07 -0.07 | 0.00 0.20", "Ge1 | -0.85 -2.05 2.05 | 0.05 -0.01 0.01 | 0.00 0.03", "Ge2 | 2.05 0.85 2.05 | 0.01 -0.05 0.01 | 0.00 0.03", "Ge3 | 2.05 -2.05 -0.85 | 0.01 -0.01 0.05 | 0.00 0.03", "Ge4 | 0.80 2.23 -2.23 | -0.05 0.00 0.00 | 0.00 0.03", "Ge5 | -2.23 2.23 0.80 | 0.00 0.00 -0.05 | 0.00 0.03", "Ge6 | -2.23 -0.80 -2.23 | 0.00 0.05 0.00 | 0.00 0.03", "Ge7 | 3.47 -3.47 0.62 | 0.01 -0.01 0.00 | 0.00 0.03", "Ge8 | 3.47 -0.62 3.47 | 0.01 0.00 0.01 | 0.00 0.03", "Ge9 | 0.62 -3.47 3.47 | 0.00 -0.01 0.01 | 0.00 0.03", "Ge10 | -3.59 3.59 -0.74 | -0.01 0.01 0.00 | 0.00 0.03", "Ge11 | -3.59 0.74 -3.59 | -0.01 0.00 -0.01 | 0.00 0.03"]}, "curves_in_HSE06": {"columns": "x | Q in u½Å | the cell's energy in eV above its own minimum, of Ga_Ge–In_Ge(0) | of Ga_Ge–In_Ge(-1). Brackets mark a point that the curve leaves out, as one charge's electrons are changing their state there or before it, and a dash one that wasn't obtained.", "points": ["-4.92 | -10.73 | 2.601 | –", "-3.66 | -7.99 | 1.410 | –", "-2.45 | -5.34 | 0.612 | (1.357)", "-1.19 | -2.59 | 0.140 | 0.667", "0.00 | 0.00 | 0.000 | 0.160", "0.25 | 0.54 | 0.006 | 0.093", "0.50 | 1.09 | 0.025 | 0.043", "0.75 | 1.63 | 0.056 | 0.011", "1.00 | 2.18 | (0.092) | 0.000", "1.90 | 4.14 | (0.278) | 0.155", "2.85 | 6.22 | – | 0.761", "3.37 | 7.36 | – | 1.504", "3.86 | 8.42 | – | 2.667"]}, "host_crystal": {"primitive_cell_Å": ["0.0000 2.8289 -2.8289", "-2.8285 -2.8288 0.0000", "0.0000 2.8289 2.8289"], "supercell_matrix": [[3, 6, 3], [3, 0, 3], [3, 0, -3]], "nearest_image_Å": 17, "means_over_directions_in_HSE06": {"optical_permittivity": 15.36, "static_permittivity": 15.4}, "masses_of_one_band_and_valley_in_HSE06": {"electron": {"density_of_states": 0.21, "harmonic_mean": 0.12}, "hole": {"density_of_states": 0.39, "harmonic_mean": 0.077}}}, "notes_on_the_results": {"notes_with_values_in_HSE06_unless_they_name_another_method": ["In the search for starts this pair at 0 and -1 lay above its separated parts at every Fermi level, so there it isn't bound, and would last only while they can't move.", "In r²SCAN a carrier spread over the cell on relaxing, so there are no values."]}, "run_times": ["HSE06 relaxation and search for lower electronic states in our DFT code, 3 runs (216 atoms): 41 to 44 s each on one H100.", "HSE06 in our DFT code: both charges' relaxations, the points of both curves, and the searches for lower electronic states (216 atoms): 354 s on one H100.", "HSE06 relaxation of the perfect supercell, and band edges in the primitive cell, in our DFT code (216 atoms): 15 s on one H100.", "HSE06 electron–phonon couplings with the band edges in our DFT code (216 atoms): 256 s on one H100.", "DD-r²SCAN in our DFT code: both charges' relaxations, the points of both curves, and the searches for lower electronic states (216 atoms): 628 s on one H100.", "DD-r²SCAN relaxation of the perfect supercell, and band edges in the primitive cell, in our DFT code (216 atoms): 21 s on one H200.", "HISS in our DFT code: both charges' relaxations, the points of both curves, and the searches for lower electronic states (216 atoms): 377 s on one H100.", "HISS relaxation of the perfect supercell, and band edges in the primitive cell, in our DFT code (216 atoms): 36 s on one H200.", "r²SCAN in our DFT code: both charges' relaxations, the points of both curves, and the searches for lower electronic states (216 atoms): 3,146 s on 32 vCPUs (AMD EPYC 9755).", "r²SCAN relaxation of the perfect supercell, and band edges in the primitive cell, in our DFT code (216 atoms): 46 s on 32 vCPUs (AMD EPYC)."]}